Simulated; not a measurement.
{"formula": "Mg2IrPt", "space_group": "P4/mmm", "property": "orbital make-up of the electronic states", "method": {"name": "r²SCAN, with Löwdin's projections of the states", "program": "our DFT code", "known_error": "In our tests on 61 crystals, our DFT code and VASP agreed within 0.05 eV on a centre and 1 point on a share nine times in ten, but another choice of orbitals often changes a share by 10 to 60% of itself, and typically moves a centre by 0.1 eV, or by 0.3 for an early metal's d and 0.7 for a metal's p."}, "notes": ["Our DFT code projects the states on free atoms' orbitals, made orthogonal by Löwdin's method, and our own script averages over energy, so counts and shares are approximate.", "A shell's centre is the mean energy of the middle 80% of its filled states, over all its element's atoms, and its marks are the means around their 10% and 90% points. Its count includes its share of the bonds, so a formally empty shell has one too.", "Energies are from the Fermi level, and states are counted down to −12 eV. A shell may have gaps between its marks, so its centre is a mean and needn't be a level. Weight in a distant band can pull a mark far out, and the centre too.", "Densities of states are of both spins, and are converged to about 5%, except beside narrow peaks and in dips. Those at the Fermi level are averaged over about 0.1 eV, so beside a steep edge they take in its tail.", "These states are calculated without spin–orbit coupling, which would split Ir 5d and Pt 5d."], "caution": "Some of these results are doubtful; see the notes after them.", "structure": {"cell": {"a": 4.312, "c": 3.231}, "sites": [["Mg", "2e", 0, 0.5, 0.5], ["Ir", "1a", 0, 0, 0], ["Pt", "1c", 0.5, 0.5, 0]], "relaxed_in": "r²SCAN", "starting_structure": "a calculated one from the Alexandria database"}, "values": {"filled_shells": {"Ir 5d": {"electrons_per_atom": 8.6, "centre_eV": -1.93, "lower_mark_eV": -4.0, "upper_mark_eV": -0.7}, "Pt 5d": {"electrons_per_atom": 9.4, "centre_eV": -3.04, "lower_mark_eV": -4.5, "upper_mark_eV": -1.2}}, "states_at_the_fermi_level_per_eV_per_atom": 0.28, "mean_states_per_eV_per_atom_in_ranges_from_the_fermi_level": {"−1.5 to 0 eV": 1.01, "−0.3 to 0 eV": 0.39, "0 to 0.3 eV": 0.26, "0 to 1.5 eV": 0.2}, "shares_at_the_fermi_level_percent": {"Ir 5d": 33, "Pt 5d": 17, "the rest": 50}, "states_at_the_fermi_level_per_eV_per_atom_of_its_element": {"Ir 5d": 0.37, "Pt 5d": 0.18}}, "ground_state": {"method": "r²SCAN", "program": "our DFT code", "energy_above_hull_meV_per_atom": 31, "magnetic_order": "none"}, "notes_on_the_results": {"notes": ["Within 1.5 eV of the Fermi level the density of states, per eV and atom and averaged over about 0.1 eV, is highest (1.60) at −1.30 eV. It stays above half of that from −2.98 to −0.58 eV, which reaches beyond those 1.5 eV. Within 1.5 eV of the Fermi level it is lowest (0.13) at +0.85 eV.", "The rest of the states lies in shells that aren't named, such as most elements' outer s, or in no orbital, as between the atoms. At the Fermi level it is so large that the named shells are a poor description. Most metals' empty p shells aren't projected on, so their neighbours' counts and shares take in part of that weight."]}, "run_times": {"this_property": ["Our DFT code, r²SCAN single point with density of states (4 atoms, 704 k-points, 4,500-point k-mesh for the density of states): 15 s on 4 vCPUs (AMD EPYC)."]}}